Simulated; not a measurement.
{"series": "Permittivity and gap: a (100) superlattice of anatase TiO₂ and SnO₂, stress-free", "what_changes": "the number of planes of each", "about": "These values are gathered from the members' own records, and the series may have further members that aren't given here. A pair of members is compared in the methods that have both. The methods disagree on it if two put it in opposite orders, each by more than any stated margin, and it's otherwise too close to tell if one is within that margin. Signs are counted likewise. A percentage is null where the mean size is within the margin. Agreement between methods doesn't show that they're right.", "quantities": [{"quantity": "1000 over the mean static permittivity", "methods_and_checks": [{"for": ["TiO₂ alone"], "about": "DFT in VASP at 0 K, in small ordered cells, from structures that the learned potential PET-MAD proposed. Each functional has its own relaxations. A ferroelectric cell's permittivity is that of one frozen domain. So a dopant or strain that makes it more polar can lower it here, and yet raise it at room temperature, by bringing the Curie point nearer. No such permittivity has a check against measurements. Of the checks against measurements that bear on such cells, r²SCAN+rVV10 passed 1 and missed 2, as the members' records say."}, {"for": ["3 and 1", "2 and 1", "1 and 1", "2 and 2"], "about": "DFT in VASP at 0 K, in small ordered cells, from structures that the learned potential PET-MAD proposed. Each functional has its own relaxations. A ferroelectric cell's permittivity is that of one frozen domain. So a dopant or strain that makes it more polar can lower it here, and yet raise it at room temperature, by bringing the Curie point nearer. No such permittivity has a check against measurements. Of the checks against measurements that bear on such cells, r²SCAN+rVV10 passed 1 and missed 2, as the members' records say. None was of a superlattice."}], "members": [{"member": "TiO₂ alone", "r²SCAN+rVV10": 21.0, "PBEsol": 19.3, "LDA": 22.4}, {"member": "3 and 1", "r²SCAN+rVV10": 22.0, "PBEsol": 19.3, "LDA": 24.4}, {"member": "2 and 1", "r²SCAN+rVV10": 26.2, "PBEsol": 23.4, "LDA": 29.4}, {"member": "1 and 1", "r²SCAN+rVV10": 19.7, "PBEsol": 15.5, "LDA": 24.6}, {"member": "2 and 2", "r²SCAN+rVV10": 33.5, "PBEsol": 28.0, "LDA": 36.9}], "agreement": {"margin": 0.4, "all methods": {"on_each_member's_sign": {"agree": 5, "disagree": 0}, "on_each_pair's_order": {"agree": 7, "disagree": 1, "too_close_to_tell": 2}}, "PBEsol against r²SCAN+rVV10": {"on_each_member's_sign": {"agree": 5, "disagree": 0}, "on_each_pair's_order": {"agree": 9, "disagree": 0, "too_close_to_tell": 1}, "mean_difference": -3.38, "mean_absolute_difference_as_percent_of_the_mean_size": 13.8, "mean_absolute_difference_in_changes_between_members_as_percent_of_their_mean_size": 27.7}, "LDA against r²SCAN+rVV10": {"on_each_member's_sign": {"agree": 5, "disagree": 0}, "on_each_pair's_order": {"agree": 8, "disagree": 1, "too_close_to_tell": 1}, "mean_difference": 3.06, "mean_absolute_difference_as_percent_of_the_mean_size": 12.5, "mean_absolute_difference_in_changes_between_members_as_percent_of_their_mean_size": 24.4}}}, {"quantity": "the gap, in eV", "methods_and_checks": [{"for": ["TiO₂ alone"], "about": "DFT in VASP at 0 K, in small ordered cells, from structures that the learned potential PET-MAD proposed. Each functional has its own relaxations, but for the hybrids and any G₀W₀, which are on the r²SCAN+rVV10 structures. Of the checks against measurements that bear on such cells, HSE06 passed 1 and missed none, as the members' records say."}, {"for": ["3 and 1", "2 and 1", "1 and 1", "2 and 2"], "about": "DFT in VASP at 0 K, in small ordered cells, from structures that the learned potential PET-MAD proposed. Each functional has its own relaxations, but for the hybrids and any G₀W₀, which are on the r²SCAN+rVV10 structures. Of the checks against measurements that bear on such cells, HSE06 passed 1 and missed none, as the members' records say. None was of a superlattice."}], "members": [{"member": "TiO₂ alone", "r²SCAN+rVV10": 2.55, "PBEsol": 2.14, "LDA": 2.11, "HSE06": 3.69, "dielectric-dependent hybrid": 3.5, "G₀W₀": 3.91}, {"member": "3 and 1", "r²SCAN+rVV10": 2.63, "PBEsol": 2.24, "LDA": 2.22, "HSE06": 3.79, "dielectric-dependent hybrid": 3.8}, {"member": "2 and 1", "r²SCAN+rVV10": 2.93, "PBEsol": 2.53, "LDA": 2.54, "HSE06": 4.11, "dielectric-dependent hybrid": 4.18}, {"member": "1 and 1", "r²SCAN+rVV10": 2.51, "PBEsol": 2.13, "LDA": 2.11, "HSE06": 3.65, "dielectric-dependent hybrid": 3.84}, {"member": "2 and 2", "r²SCAN+rVV10": 3.43, "PBEsol": 3.05, "LDA": 3.08, "HSE06": 4.67, "dielectric-dependent hybrid": 4.92}], "agreement": {"margin": 0.02, "all methods": {"on_each_member's_sign": {"agree": 5, "disagree": 0}, "on_each_pair's_order": {"agree": 8, "disagree": 2}}, "PBEsol against r²SCAN+rVV10": {"on_each_member's_sign": {"agree": 5, "disagree": 0}, "on_each_pair's_order": {"agree": 9, "disagree": 0, "too_close_to_tell": 1}, "mean_difference": -0.392, "mean_absolute_difference_as_percent_of_the_mean_size": 14.0, "mean_absolute_difference_in_changes_between_members_as_percent_of_their_mean_size": 3.6}, "LDA against r²SCAN+rVV10": {"on_each_member's_sign": {"agree": 5, "disagree": 0}, "on_each_pair's_order": {"agree": 9, "disagree": 0, "too_close_to_tell": 1}, "mean_difference": -0.398, "mean_absolute_difference_as_percent_of_the_mean_size": 14.2, "mean_absolute_difference_in_changes_between_members_as_percent_of_their_mean_size": 9.0}, "HSE06 against r²SCAN+rVV10": {"on_each_member's_sign": {"agree": 5, "disagree": 0}, "on_each_pair's_order": {"agree": 10, "disagree": 0}, "mean_difference": 1.17, "mean_absolute_difference_as_percent_of_the_mean_size": 41.7, "mean_absolute_difference_in_changes_between_members_as_percent_of_their_mean_size": 10.8}, "dielectric-dependent hybrid against r²SCAN+rVV10": {"on_each_member's_sign": {"agree": 5, "disagree": 0}, "on_each_pair's_order": {"agree": 8, "disagree": 2}, "mean_difference": 1.24, "mean_absolute_difference_as_percent_of_the_mean_size": 44.1, "mean_absolute_difference_in_changes_between_members_as_percent_of_their_mean_size": 55.9}}}, {"quantity": "1000 over the static permittivity normal to the layers", "methods_and_checks": ["DFT in VASP at 0 K, in small ordered cells, from structures that the learned potential PET-MAD proposed. Each functional has its own relaxations. A ferroelectric cell's permittivity is that of one frozen domain. So a dopant or strain that makes it more polar can lower it here, and yet raise it at room temperature, by bringing the Curie point nearer. No such permittivity has a check against measurements. Of the checks against measurements that bear on such cells, r²SCAN+rVV10 passed 1 and missed 2, as the members' records say. None was of a superlattice."], "members": [{"member": "3 and 1", "r²SCAN+rVV10": 18.1, "PBEsol": 15.8, "LDA": 20.6}, {"member": "2 and 1", "r²SCAN+rVV10": 26.6, "PBEsol": 24.6, "LDA": 29.7}, {"member": "1 and 1", "r²SCAN+rVV10": 15.4, "PBEsol": 13.4, "LDA": 19.9}, {"member": "2 and 2", "r²SCAN+rVV10": 56.3, "PBEsol": 52.9, "LDA": 56.8}], "agreement": {"margin": 0.6, "all methods": {"on_each_member's_sign": {"agree": 4, "disagree": 0}, "on_each_pair's_order": {"agree": 6, "disagree": 0}}, "PBEsol against r²SCAN+rVV10": {"on_each_member's_sign": {"agree": 4, "disagree": 0}, "on_each_pair's_order": {"agree": 6, "disagree": 0}, "mean_difference": -2.42, "mean_absolute_difference_as_percent_of_the_mean_size": 8.3, "mean_absolute_difference_in_changes_between_members_as_percent_of_their_mean_size": 3.4}, "LDA against r²SCAN+rVV10": {"on_each_member's_sign": {"agree": 4, "disagree": 0}, "on_each_pair's_order": {"agree": 6, "disagree": 0}, "mean_difference": 2.65, "mean_absolute_difference_as_percent_of_the_mean_size": 9.1, "mean_absolute_difference_in_changes_between_members_as_percent_of_their_mean_size": 9.6}}}, {"quantity": "the permittivity between fields of ±1 MV/cm normal to the layers", "methods_and_checks": ["DFT in VASP at 0 K, in small ordered cells, from structures that the learned potential PET-MAD proposed. Each functional has its own relaxations. Of the checks against measurements that bear on such cells, r²SCAN+rVV10 passed none and missed 1, as the members' records say. None was of a superlattice."], "members": [{"member": "3 and 1", "r²SCAN+rVV10": 53.9, "PBEsol": 60.4, "LDA": 48.1}, {"member": "2 and 1", "r²SCAN+rVV10": 37.5, "PBEsol": 40.5, "LDA": 33.6}, {"member": "1 and 1", "r²SCAN+rVV10": 59.9, "PBEsol": 66.4, "LDA": 48.9}, {"member": "2 and 2", "r²SCAN+rVV10": 17.7, "PBEsol": 18.9, "LDA": 17.5}], "agreement": {"margin": 1.5, "all methods": {"on_each_member's_sign": {"agree": 4, "disagree": 0}, "on_each_pair's_order": {"agree": 5, "disagree": 0, "too_close_to_tell": 1}}, "PBEsol against r²SCAN+rVV10": {"on_each_member's_sign": {"agree": 4, "disagree": 0}, "on_each_pair's_order": {"agree": 6, "disagree": 0}, "mean_difference": 4.3, "mean_absolute_difference_as_percent_of_the_mean_size": 10.2, "mean_absolute_difference_in_changes_between_members_as_percent_of_their_mean_size": 13.6}, "LDA against r²SCAN+rVV10": {"on_each_member's_sign": {"agree": 4, "disagree": 0}, "on_each_pair's_order": {"agree": 5, "disagree": 0, "too_close_to_tell": 1}, "mean_difference": -5.22, "mean_absolute_difference_as_percent_of_the_mean_size": 12.4, "mean_absolute_difference_in_changes_between_members_as_percent_of_their_mean_size": 24.0}}}]}